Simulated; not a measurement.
{"formula": "Sr3RhAu2", "space_group": "Pnma", "property": "plasma frequency and Fermi velocity", "method": {"name": "r²SCAN", "program": "The DFT code and BoltzTraP2 26.3.1", "known_error": "In our tests on 28 metals, its plasma frequencies missed the measured ones by 13% in the median and were mostly too high, most of all in the magnets Fe and FeSn, at 1.7 and 2.6 times the measured."}, "notes": ["BoltzTraP2 interpolated the bands from 2624 irreducible k-points. The sums over the Fermi surface are at 300 K, without spin–orbit coupling. The plasma frequency is Drude's, unscreened. All electrons are taken to have one mean free path λ, which isn't calculated. Correlations that make electrons heavier are left out."], "values": {"plasma_frequency_eV": 1.92, "rms_fermi_velocity_1e5_m_per_s": 2.47, "resistivity_times_mean_free_path_1e-16_ohm_m2": 37.0, "lowest_plasma_frequency_eV": 1.73, "highest_plasma_frequency_eV": 2.17, "resistivity_times_mean_free_path_along_best_axis_1e-16_ohm_m2": 29.6, "resistivity_times_mean_free_path_along_worst_axis_1e-16_ohm_m2": 44.2}, "structure": {"cell": {"a": 12.448, "b": 4.466, "c": 12.42}, "sites": [["Sr", "4c", 0.0485, 0.25, 0.1274], ["Sr", "4c", 0.2256, 0.25, 0.7942], ["Sr", "4c", 0.385, 0.25, 0.0516], ["Rh", "4c", 0.128, 0.25, 0.3704], ["Au", "4c", 0.3062, 0.25, 0.4933], ["Au", "4c", 0.4867, 0.25, 0.8102]], "relaxed_in": "r²SCAN", "starting_structure": "a calculated one from the Alexandria database"}, "ground_state": {"method": "r²SCAN", "program": "dft", "energy_above_hull_meV_per_atom": 18, "magnetic_order": "none"}, "notes_on_the_results": {"notes": ["The plasma frequency is 2.17 eV along a, 1.81 along b and 1.73 along c, with a root mean square of 1.92. On their own k-mesh, these sums have 0.66 states per eV and atom at the Fermi level.", "The resistivity times λ is 29.6 × 10⁻¹⁶ Ω m² along a, 40.5 along b and 44.2 along c, with a harmonic mean of 37.0."]}, "run_times": {"this_property": ["r²SCAN single point with band energies, 16 runs (24 atoms, 84 k-points): from 30 s (bands at 28 k-points) to 3.6 min (bands at 320 k-points) on 16 vCPUs (Intel Xeon), summing to 36 min.", "BoltzTraP2, band interpolation and Boltzmann transport, 6 runs (24 atoms, 10 bands): from 2 s (28 irreducible k-points) to 44 s (2,624 irreducible k-points) on 4 vCPUs, summing to 60 s.", "Together these used 9.7 vCPU-hours."]}}